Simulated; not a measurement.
{"formula": "Ba2Pt3Zn", "space_group": "Pmm2", "property": "plasma frequency and Fermi velocity", "method": {"name": "r²SCAN", "program": "The DFT code and BoltzTraP2 26.3.1", "known_error": "In our tests on 28 metals, its plasma frequencies missed the measured ones by 13% in the median and were mostly too high, most of all in the magnets Fe and FeSn, at 1.7 and 2.6 times the measured."}, "notes": ["BoltzTraP2 interpolated the bands from 234 irreducible k-points. The sums over the Fermi surface are at 300 K, without spin–orbit coupling. The plasma frequency is Drude's, unscreened. All electrons are taken to have one mean free path λ, which isn't calculated. Correlations that make electrons heavier are left out."], "structure": {"cell": {"a": 4.427, "b": 4.576, "c": 7.714}, "sites": [["Ba", "1a", 0, 0, 0], ["Ba", "1c", 0.5, 0, 0.4737], ["Pt", "1b", 0, 0.5, 0.3234], ["Pt", "1b", 0, 0.5, 0.6606], ["Pt", "1d", 0.5, 0.5, 0.1448], ["Zn", "1d", 0.5, 0.5, 0.821]], "relaxed_in": "r²SCAN", "starting_structure": "a calculated one from the Alexandria database"}, "values": {"plasma_frequency_eV": 3.3, "rms_fermi_velocity_1e5_m_per_s": 5.13, "resistivity_times_mean_free_path_1e-16_ohm_m2": 26.5, "lowest_plasma_frequency_eV": 2.58, "highest_plasma_frequency_eV": 4.0, "resistivity_times_mean_free_path_along_best_axis_1e-16_ohm_m2": 18.3, "resistivity_times_mean_free_path_along_worst_axis_1e-16_ohm_m2": 50.8}, "ground_state": {"method": "r²SCAN", "program": "dft", "energy_above_hull_meV_per_atom": 80, "magnetic_order": "none"}, "notes_on_the_results": {"notes": ["The plasma frequency is 4.00 eV along c, 3.17 along a and 2.58 along b, with a root mean square of 3.30. On their own k-mesh, these sums have 0.41 states per eV and atom at the Fermi level.", "The resistivity times λ is 18.3 × 10⁻¹⁶ Ω m² along c, 25.6 along a and 50.8 along b, with a harmonic mean of 26.5."]}, "run_times": {"this_property": ["r²SCAN single point with band energies (6 atoms, 280 k-points, bands at 96 k-points): 28 s on 4 vCPUs (AMD EPYC).", "r²SCAN single point with band energies, 2 runs (6 atoms, 280 k-points): 8 s (bands at 234 k-points) and 36 s (bands at 320 k-points) on 16 vCPUs.", "BoltzTraP2, band interpolation and Boltzmann transport, 2 runs (6 atoms, 3 bands): 4 s (96 irreducible k-points) and 5 s (234 irreducible k-points) on 4 vCPUs (AMD EPYC).", "Together these used 14 vCPU-minutes."]}}